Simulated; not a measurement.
{"formula": "Bi2TeO6", "space_group": "Cmce", "property": "elastic stiffness", "method": {"name": "r²SCAN, from the stresses under small strains with the atoms relaxed, at 0 K", "program": "dft", "known_error": "In our tests of r²SCAN on semiconductors and insulators without moments, the bulk modulus was typically 6% from the measured one (167 crystals), and the shear modulus 4%, mostly too high (57)."}, "notes": ["The values leave out spin–orbit coupling.", "The remaining notes are on the crystal's structure and ground state.", "A real form can lie above another if it is made at high pressure or temperature. DFT can also misrank two forms, as r²SCAN puts rutile above anatase, and hcp Co above bcc."], "caution": "Some of these results are doubtful; see the notes after them.", "values": {"bulk_modulus_GPa": null, "shear_modulus_GPa": null, "young_modulus_GPa": null, "poisson_ratio": null, "elastically_stable": null, "elastic_constants_GPa": null, "density_g_per_cm3": 8.81}, "structure": {"cell": {"a": 5.387, "b": 16.665, "c": 5.386}, "sites": [["Bi", "8f", 0, 0.1729, 0.4869], ["Te", "4a", 0, 0, 0], ["O", "8e", 0.25, 0.2483, 0.25], ["O", "8e", 0.25, 0.4721, 0.25], ["O", "8f", 0, 0.1094, 0.0778]], "relaxed_in": "r²SCAN", "starting_structure": "a calculated one from the Materials Project"}, "ground_state": {"method": "r²SCAN", "program": "dft", "energy_above_hull_meV_per_atom": 8, "magnetic_order": "none"}, "notes_on_the_results": {"notes": ["A strain of about 1% moves atoms by up to 0.42 Å, and that cell ends about 7 meV per atom below the relaxed crystal. So the crystal is unstable, or only a small barrier keeps it from a lower structure, and there are no reliable elastic constants. Atoms of the site O2, counting that element's sites in the structure's order, move furthest, one of them roughly along [101], under the strain ε₃ = −1%, ε₆ = +1.5% (x along a and y in the plane of a and b).", "A linear fit to the stresses all the same gives, in GPa, C₁₁ = 256, C₁₂ = 60.3, C₁₃ = 84.2, C₂₂ = 145, C₂₃ = 79.7, C₃₃ = 219, C₄₄ = 84.3, C₅₅ = 90.1, C₆₆ = −10.4 (atoms relaxed under strains of about 1%, x along a and y in the plane of a and b). By those the crystal would be mechanically unstable. These numbers may be far off, and don't count as results.", "That fit includes the lower structure's stress, so its numbers aren't this crystal's.", "The remaining notes are on the crystal's structure and ground state.", "The crystal lies 8 meV per atom above another structure of this formula, one from our own calculations in space group P2_1/c.", "Without spin–orbit coupling, a wide gap in r²SCAN of an oxide of Bi is typically within about 10% of the measured edge of absorption."]}, "run_times": {"this_property": ["r²SCAN relaxation in a fixed cell for the elastic constants, 6 runs (18 atoms, 72 k-points): from 41 s (6 steps) to 1.8 min (13 steps) on 16 vCPUs, summing to 7.1 min."]}}